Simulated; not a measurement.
{"formula": "La3SbO7", "space_group": "Cmcm", "property": "lattice thermal conductivity", "of": {"temperature_K": 600}, "method": {"name": "the phonons' Boltzmann equation with three-phonon, four-phonon and isotope scattering, and wave-like tunnelling between branches, on forces from r²SCAN", "program": "The DFT code, phono3py 4.13 and FourPhonon 1.3, with our own scripts for the force constants", "known_error": "In our tests near 300 K, some in PBEsol, crystals that were too anharmonic for this method or had imaginary modes came out at 0.3 to 4 times the measured value."}, "notes": ["The crystal is taken as perfectly ordered, and any mixing of its elements on one kind of site, as in a solid solution, would usually lower the conductivity, and greatly if their masses differ widely.", "An element's sites are numbered in the order in which the structure lists them.", "Wavevectors q are in the reciprocal axes of the conventional cell.", "The values leave out spin–orbit coupling.", "The remaining notes are on the crystal's structure and ground state.", "The gap in r²SCAN is typically 20 to 30% too narrow, by our tests."], "caution": "Some of these results are doubtful; see the notes after them.", "structure": {"cell": {"a": 11.18, "b": 7.619, "c": 7.765}, "sites": [["La", "4a", 0, 0, 0], ["La", "8g", 0.2275, 0.2969, 0.25], ["Sb", "4b", 0, 0.5, 0], ["O", "4c", 0, 0.4241, 0.25], ["O", "8g", 0.1305, 0.0237, 0.25], ["O", "16h", 0.1243, 0.3167, 0.5346]], "relaxed_in": "r²SCAN", "starting_structure": "a calculated one from the Materials Project"}, "values": {"conductivity_W_per_m_K": null}, "ground_state": {"method": "r²SCAN", "program": "dft", "energy_above_hull_meV_per_atom": 0, "magnetic_order": "none"}, "notes_on_the_results": {"notes": ["The conductivity isn't settled, since at 600 K the calculated widths of its phonons are on average 17.6% of their frequencies, counting none as over 100%, and we trust this perturbation theory only up to 8%. The fitted force constants give no imaginary phonon.", "The solution itself came to 1.21 W/(m K), as a mean over directions. That and the figures below may be far off, and count as no values. In our tests, crystals that were too anharmonic mostly came out at 0.4 to 0.9 times their measured conductivities, but CuI at 4 times. The force constants were fitted to the forces in 64 randomly displaced supercells, with Born charges found by perturbation theory with r²SCAN.", "By direction, the solution came to 1.13 W/(m K) along a, 0.97 along b and 1.52 along c.", "The heat capacity is 2.60 MJ/(m³ K). In displacements as large as classical thermal motion's, the cubic forces are 21% of the harmonic ones. The strongest bonds set that figure, which says little of a loosely held atom. Over all the modes, most of which carry little heat, the phonons' widths are on average 17.6% of their frequencies. Four-phonon collisions make 31% of the scattering of those that carry the heat.", "Half of the heat is carried by phonons below 140 cm⁻¹, and nine tenths below 545, in a spectrum that reaches 723. Half is carried by free paths of over 0.90 nm, in modes that hold 3.5% of the heat capacity. Half is carried by phonons that are faster than 2.5 km/s, and half by those that live longer than 0.46 ps. These medians follow whichever modes still carry the heat, so more scattering can raise them.", "By frequency, in steps of 100 cm⁻¹ from zero, the shares of the heat are 44, 18, 12, 8, 5, 6 and 6%. By branch, counted from the lowest at each wavevector, the first 6 carry 8, 21, 2, 2, 6 and 3%, and the other 60 together 59%.", "These are the 8 modes with the largest shares of the heat on this mesh of 250 wavevectors, each with its number of equivalent wavevectors, its frequency, speed and lifetime, and their joint share: branch 2 at q = (1/5, 0, 0), ×2, 22 cm⁻¹, 3.6 km/s, 22 ps, 6.6%; branch 2 at q = (1/5, 0, 1/5), ×4, 32 cm⁻¹, 3.0 km/s, 6.3 ps, 3.4%; branch 2 at q = (0, 0, 1/5), ×2, 31 cm⁻¹, 3.6 km/s, 6.6 ps, 3.3%; branch 1 at q = (0, 1/5, 0), ×2, 26 cm⁻¹, 2.9 km/s, 8.8 ps, 2.9%; branch 2 at q = (1/5, 1/5, 0), ×4, 33 cm⁻¹, 3.0 km/s, 3.7 ps, 2.1%; branch 5 at q = (2/5, 0, 0), ×2, 73 cm⁻¹, 5.9 km/s, 2.5 ps, 1.9%; branch 2 at q = (0, 1/5, 0), ×2, 28 cm⁻¹, 3.0 km/s, 4.1 ps, 1.5%; branch 2 at q = (0, 1/5, 1/5), ×4, 41 cm⁻¹, 3.2 km/s, 2.3 ps, 1.5%. The modes nearest Γ also stand for the longer waves that the mesh misses, so their shares, and those of the lowest frequencies, depend on the mesh. The four-phonon rates are sampled at random, so the lifetime and share of a mode that is scattered mostly that way can be far off.", "It would be 44% higher without four-phonon scattering, the same with one isotope of each element, and the same by relaxation times. Tunnelling between modes gives 55% of it, or 0.66 W/(m K), which is left out of the shares of the heat above. Our own correction for the longest sound waves, which phono3py's mesh samples poorly, gives 4% of the conductivity. In grains of 100 nm, whose walls scatter every phonon, it is 1.17 W/(m K), or 97% as much. Of the heat in those grains, tunnelling aside, half is carried below 153 cm⁻¹ and nine tenths below 562, and the lowest three branches carry 26%. With the bulk crystal's tunnelling, the conductivity within such a grain is 1.07 W/(m K) along a, 0.95 along b and 1.48 along c. Tunnelling isn't calculated again for the mean values without four-phonon scattering, with one isotope of each element and in grains, but is held at 0.66 W/(m K).", "By the fitted force constants, the lowest optical mode at Γ is 44 cm⁻¹, moving the atoms mostly along b, with 81% of its kinetic energy on La (63% on La1 and 18% on La2) and 12% on O; and the lowest mode of the waves that double the cell, at the zone-boundary point q = (1, 0, 0), is 40 cm⁻¹, moving the atoms mostly along b, with 93% of its kinetic energy on La (88% on La1).", "At 600 K its phonons are strongly damped. Heat then also shifts their frequencies, which is left out, and can change the value by a third or more.", "A separate calculation of its harmonic spectrum, by frozen waves, found no imaginary mode at its own wavevectors.", "The remaining notes are on the crystal's structure and ground state.", "Learned potentials relaxed some other structures of this formula and put them higher, and DFT didn't calculate them, so one may still be lower."]}, "run_times": {"this_property": ["Drawing of randomly displaced supercells: 2 s on 4 vCPUs (Intel Xeon).", "r²SCAN single point, 66 runs: from 10 s (66 atoms, 4 k-points) to 40 s (110 atoms, 2×2×2 k-mesh) on 16 vCPUs (AMD EPYC), summing to 22 min.", "r²SCAN single point, 2 runs (88 atoms, 2 k-points): 26 to 27 s each on 4 vCPUs (AMD EPYC).", "r²SCAN DFPT permittivity and Born charges with their ground state (22 atoms, 36 k-points, further k-points of its own for the field's response): 22 s on 16 vCPUs (AMD EPYC).", "phono3py and FourPhonon, phonon Boltzmann transport with three-phonon scattering and randomly sampled four-phonon processes, after a fit of force constants to given forces (22 atoms, 250 three-phonon q-points): 4.3 min on 16 vCPUs (Intel Xeon).", "Together these used 7.3 vCPU-hours."]}}